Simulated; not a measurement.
{"formula": "AlTaO4", "space_group": "Pbcn", "property": "large polarons", "method": {"name": "r²SCAN, by Fröhlich's model and Feynman's solution of it, from the band masses, the Born charges and the vibrations at Γ", "program": "dft", "known_error": "In our tests on six simple semiconductors and halides, the electrons' coupling lay within 20% of the value that follows from measurements in five (listed by Devreese, arXiv:cond-mat/0004497) and was half of it in CuCl (whose measured phonon we took from memory), and holes, edges of d or f bands and compounds of Pb, Bi or Po weren't tested."}, "notes": ["Spin–orbit coupling is left out. Where an edge is made of the levels of Ta, other than s levels, it can change that carrier's mass severalfold, and the other values change with the mass.", "Masses are in electron masses, at the polar phonons' energy from each band edge, and α is the Fröhlich coupling. The model leaves out short-range forces, which can trap a carrier whatever its α.", "Here k is in the reciprocal vectors of the cell that is given.", "The remaining notes are on the crystal's structure and ground state.", "In a wide-gap oxide of Ti, V, Nb, Ta, Mo or W, the gap in r²SCAN is typically 0 to 15% below the measured edge of absorption, by our tests."], "structure": {"cell": {"a": 4.473, "b": 11.287, "c": 4.758}, "sites": [["Al", "4c", 0, 0.0652, 0.25], ["Ta", "4c", 0, 0.3319, 0.25], ["O", "8d", 0.2261, 0.1873, 0.081], ["O", "8d", 0.2329, 0.0574, 0.577]], "relaxed_in": "r²SCAN", "starting_structure": "a measured one from the Crystallography Open Database"}, "values": {"electron_frohlich_coupling": null, "electron_polaron_binding_meV": null, "electron_polaron_mass_m_e": null, "hole_frohlich_coupling": 3.46, "hole_polaron_binding_meV": 313, "hole_polaron_mass_m_e": null, "mean_longitudinal_polar_phonon_meV": 86}, "ground_state": {"method": "r²SCAN", "program": "dft", "energy_above_hull_meV_per_atom": 0, "magnetic_order": "none"}, "notes_on_the_results": {"notes": ["ε∞ is 4.50 and ε₀ is 33.0, and 1/ε∞ − 1/ε₀, as a mean over directions, is 0.190. The longitudinal polar modes that screen most lie between 40 and 107 meV.", "Electrons, at a point near k = (0, 0, 0.43): the conductivity mass is 1.4, and α uses ⟨√m⟩² = 1.5. Summed over the polar modes, α is 2.98, and with a mean phonon of 86 meV the length √(ħ/2mω) is 5.5 Å. That is only a few atomic spacings, so the model's values are rough, and the carrier may well trap itself and hop. The polaron is bound by 267 meV, and its mass is 2.6. None of these numbers for the electrons counts as a value, since in r²SCAN another valley at Γ, or a flat stretch of the band, lies within 0.05 eV of their edge, and the model leaves that out.", "Holes, at a point near k = (0.39, 0, 0): the conductivity mass is 2.3, and α uses ⟨√m⟩² = 2.0. Summed over the polar modes, α is 3.46, and with a mean phonon of 86 meV the length √(ħ/2mω) is 4.7 Å. The polaron is bound by 313 meV, and its mass is 5.3. So heavy a carrier, with so short a length, may really be a small polaron, which this model doesn't describe. The band is no ellipsoid, and by a rough estimate its warping could change the polaron's mass by a tenth to a fifth. Another valley at Γ, 0.05 eV further from the gap, is left out. By another interpolation of the bands, summed over the whole zone with any other valleys, the conductivity mass is about 2.0 instead, so the polaron's mass counts as no value.", "Each band within 0.12 eV of an edge is calculated out to 0.4 Å⁻¹ from it, and interpolated smoothly between the calculated directions. The conductivity mass is from the carriers' mean squared speed in those bands, by Boltzmann's weights. Their kT is set to two fifths of the phonons' energy, so that a parabolic band's current would be carried at that energy.", "For the coupling and the range of masses, a band is taken as a parabola in each direction, which understates α and the polaron's mass where it flattens further out. Where it doesn't reach the phonons' energy, the parabola is fitted where it comes nearest to that, and is rough. In the coupling, a split-off band counts by its Boltzmann factor at 300 K, or is left out if it's over 0.04 eV away and flat in some direction. A polaron's mass is the conductivity mass times the factor that Feynman's whole solution gives for the ellipsoid that best fits its band."]}, "run_times": {"this_property": ["r²SCAN DFPT Γ-point phonons, permittivity and Born charges with their ground state (24 atoms, 40 k-points, 192-point k-mesh for the field's response in a reduced basis): 2.5 min on 16 vCPUs (AMD EPYC).", "r²SCAN single point with band energies, 2 runs (24 atoms, 40 k-points): 6 s (bands at 98 k-points) and 9 s (bands at 106 k-points) on 16 vCPUs (AMD EPYC).", "r²SCAN single point with band energies, 4 runs (24 atoms, 40 k-points): from 7 s (bands at 1 k-point) to 66 s (bands at 169 k-points) on 4 vCPUs, summing to 90 s.", "Together these used 50 vCPU-minutes."]}}